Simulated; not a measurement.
{"formula": "CsSnI3", "space_group": "Pnma", "property": "an insulator's quasiparticle gap, as photoemission measures it", "method": {"name": "G₀W₀, starting from the crystal as relaxed in r²SCAN+rVV10", "program": "dft", "settings": {"start": "r²SCAN"}, "as_run": ["G₀W₀ from r²SCAN, by the DFT code, on the structure that r²SCAN+rVV10 relaxed in the DFT code, with the screening's full dependence on frequency and without spin–orbit coupling or phonons."], "by_quantity": ["band gap, least direct gap: G₀W₀ from r²SCAN"], "in_general": "One step of many-body perturbation theory corrects a starting functional's band edges for screened exchange and correlation. Excitons, phonons and spin–orbit coupling, which usually lower absorption edges, are left out. Started from r²SCAN it averaged 0.1 eV above 24 simple solids' measured gaps, and started from HSE06 0.3, scattering by 0.2. From r²SCAN, shallow filled d levels left gaps too narrow, by 1.4 eV in CuCl and 0.5 in ZnO, probably partly because our basis is incomplete. The DFT code calculates the quasiparticle levels. Our own scripts extrapolate them in plane waves and k-points, interpolate the corrections onto the crystal's denser bands, and for heavy atoms may estimate spin–orbit coupling from its effect in r²SCAN.", "caveats": ["Two forms have this group. This is the yellow one, and the black perovskite is calculated apart."]}, "notes": ["G₀W₀ from r²SCAN, by the DFT code, on the structure that r²SCAN+rVV10 relaxed in the DFT code, with the screening's full dependence on frequency and without spin–orbit coupling or phonons."], "structure": {"cell": {"a": 10.393, "b": 4.711, "c": 17.707}, "sites": [["Cs", "4c", 0.0856, 0.25, 0.1694], ["Sn", "4c", 0.3442, 0.25, 0.9383], ["I", "4c", 0.204, 0.25, 0.791], ["I", "4c", 0.3349, 0.25, 0.4993], ["I", "4c", 0.4678, 0.25, 0.1183]], "relaxed_in": "r²SCAN+rVV10", "starting_structure": "a measured one from the Crystallography Open Database"}, "values": {"band_gap_by_G₀W₀_from_r²SCAN_in_eV": 3.37, "least_direct_gap_by_G₀W₀_from_r²SCAN_in_eV": 3.46, "excess_of_the_least_direct_gap_over_the_band_gap_by_G₀W₀_from_r²SCAN_in_eV": 0.08}, "notes_on_the_results": {"notes": ["Band gap by G₀W₀: 3.37 eV, indirect, from a point near k = (0, 0.17, 0) to the zone-boundary point k = (0.5, 0, 0). The least direct gap is 3.46 eV, at a point near k = (0.34, 0, 0). Here k is in the reciprocal axes of the conventional cell.", "In r²SCAN without rVV10, G₀W₀'s two edge states lie 2.33 eV apart. With bare exact exchange in place of r²SCAN's exchange and correlation they would lie 7.5 eV apart, so screening takes back 4.1 eV. The quasiparticles' weights Z are 0.78 at the top and 0.80 at the bottom.", "Convergence: 20 k-points, with the screening and the empty bands cut off at 100 eV, give an unconverged 3.24 eV. Extrapolating the mesh, from 8 and 20 points, changes that by 0.00 eV. Extrapolating the basis, by runs with harder PAW files and cutoffs of up to 260 eV on a coarser mesh, and by a remainder that is fitted to higher cutoffs in small cells, changes it by +0.14 eV. The numerical error is about ±0.06 eV, mostly from the basis.", "Spin–orbit coupling narrows r²SCAN's gap by 0.15 eV, and with its effect on each edge G₀W₀ would give about 3.23 eV."], "on_the_method": {"caveats": ["The numerical error is about ±0.06 eV, mostly from the basis."], "uncertainty_of_the_calculation": {"band gap": "0.06 eV"}}}, "run_times": {"this_calculation": ["G₀W₀@r²SCAN quasiparticle energies with their ground state, 3 runs (20 atoms): from 42 s (2 k-points, 2,117 bands, 100 eV screening cutoff) to 86 s (2 k-points, 2,282 bands, 105 eV screening cutoff) on 16 vCPUs, summing to 3.2 min.", "G₀W₀@r²SCAN quasiparticle energies with their ground state, 4 runs (20 atoms): from 81 s (8 k-points, 2,117 bands, 100 eV screening cutoff) to 9.0 min (2 k-points, 8,417 bands, 260 eV screening cutoff) on 60 vCPUs (AMD EPYC), summing to 20 min.", "r²SCAN+rVV10 single point with band energies, 2 runs (20 atoms, 12 k-points): 24 s (bands at 2 k-points) and 28 s (bands at 5 k-points) on 4 vCPUs (Intel Xeon).", "r²SCAN+rVV10 single point with band energies (20 atoms, 12 k-points, bands at 8 k-points): 17 s on 16 vCPUs (Intel Xeon).", "r²SCAN single point, 2 runs (20 atoms): 14 s (12 k-points) and 76 s (48 k-points) on 4 vCPUs.", "r²SCAN single point with band energies, 2 runs (20 atoms, 12 k-points): 13 s (bands at 19 k-points) and 70 s (bands at 37 k-points) on 16 vCPUs.", "r²SCAN single point with band energies, 2 runs (20 atoms, 12 k-points): 26 s (bands at 5 k-points) and 30 s (bands at 7 k-points) on 4 vCPUs (Intel Xeon).", "r²SCAN+SOC single point with band energies (20 atoms, 12 k-points, with a search for the band edges over many further k-points): 33 s on 16 vCPUs (AMD EPYC).", "Together these used 22 vCPU-hours."]}}